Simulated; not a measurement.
{"formula": "PbTe3", "space_group": "Im-3m", "property": "relaxed structure and formation energy", "method": {"name": "r²SCAN+rVV10", "program": "dft"}, "notes": ["A learned potential took the relaxation's first steps, and DFT finished it. No distortion of lower symmetry was looked for, except any that an order of spins or orbitals brings, so the crystal may be unstable against one.", "The values with spin–orbit coupling rest on a further run, with no atom moved. All the others leave it out. In our tests on four compounds of Pb, formation energies lay 0.12 eV per atom below measured enthalpies on average without the coupling, and 0.03 below with it.", "The hull is built from a list of measured and predicted phases of these elements, in the same method. Most of those were relaxed by a learned potential and then loosely by DFT, which in a few left the potential's cell as it was.", "Without spin–orbit coupling, which lowers free atoms of Tl, Pb, Bi and Po, the cohesive energy is too high.", "The formation energy is relative to fcc Pb and trigonal Te."], "values": {"formation_energy_eV_per_atom": -0.172, "energy_above_hull_meV_per_atom": 72, "cohesive_energy_eV_per_atom": 2.83, "band_gap_eV": 0.0, "states_at_fermi_level_per_eV_per_atom": null, "unenhanced_sommerfeld_coefficient_mJ_per_K2_per_mol_of_atoms": null, "density_g_per_cm3": 7.38, "volume_Å3_per_atom": 33.17, "magnetic_order": "none", "formation_energy_with_spin_orbit_eV_per_atom": -0.134, "band_gap_with_spin_orbit_eV": 0.0, "states_at_fermi_level_with_spin_orbit_per_eV_per_atom": null, "dimensions_of_bonding": 3, "is_polar": false, "nearest_neighbours_Å": {"Pb–Te": 3.21}, "neighbours": {"Pb": "6 Te at 3.21 Å [PbTe₆ octahedron]", "Te": "2 Pb at 3.21 Å and 4 Te at 3.21 Å"}, "lowest_mixture_of_other_formulas": [{"formula": "PbTe", "space_group": "Fm-3m", "share_of_atoms": 0.5, "formation_energy_eV_per_atom": -0.489, "structure_is_from": "the Materials Project"}, {"formula": "Te", "share_of_atoms": 0.5}], "energy_above_that_mixture_meV_per_atom": 72}, "structure": {"cell": {"a": 6.426}, "sites": [["Pb", "2a", 0, 0, 0], ["Te", "6b", 0, 0.5, 0.5]], "relaxed_in": "r²SCAN+rVV10", "before_relaxation": {"source": "a calculated one from the Alexandria database", "space_group": "Im-3m", "cell": {"a": 6.491}, "sites": [["Pb", "2a", 0, 0, 0], ["Te", "6b", 0, 0.5, 0.5]]}}, "notes_on_the_results": {"notes": ["Through its 6 Te, Pb shares corners with 6 Pb (Pb–Te–Pb 180°).", "Another structure of this formula, one from Alexandria in space group P4/mmm, lies 9 meV per atom below the crystal. That structure has a formation energy of −0.182 eV per atom and 33.0 Å³ per atom, and is listed with 4 atoms in its primitive cell. On its own mesh of k-points, that structure's gap is zero in r²SCAN+rVV10.", "No moments survive from a start with parallel spins.", "No value is given for the states at the Fermi level or the Sommerfeld coefficient, since the k-mesh may be too coarse for them."], "on_the_method": {"known_error": "On compounds with a large volume per atom in our tests, it missed measured formation enthalpies by 0.06 eV per atom and volumes by 1.7% on average. Its competing phases and elements may have used any of our builds. Put on one zero, their energies agreed within 0.13 meV per atom in nine of ten, but about one magnetic run in fifty ended in another state."}}, "run_times": {"relaxation_and_ground_state": ["The learned potential PET-MAD, first guess at the structure, which DFT may not use (4 atoms): 17 s on 4 vCPUs (AMD EPYC).", "r²SCAN+rVV10 single point, 3 runs (4 atoms): from 3 s (7×7×7 k-mesh, light settings) to 8 s (4×4×4 k-mesh, spin-polarised) on 4 vCPUs (AMD EPYC), summing to 16 s.", "r²SCAN+rVV10 relaxation (4 atoms, 7×7×7 k-mesh, 6 steps): 7 s on 4 vCPUs (AMD EPYC).", "r²SCAN+rVV10 relaxation (4 atoms, 12×12×12 k-mesh, 4 steps): 6 s on 16 vCPUs (AMD EPYC).", "r²SCAN+rVV10 single point with band energies (4 atoms, 7×7×7 k-mesh, bands at 72 k-points): 8 s on 4 vCPUs (AMD EPYC).", "r²SCAN+rVV10 single point with density of states (4 atoms, 11×11×11 k-mesh): 10 s on 4 vCPUs (AMD EPYC).", "r²SCAN+rVV10+SOC single point with density of states (4 atoms, 11×11×11 k-mesh): 13 s on 16 vCPUs (AMD EPYC).", "Together these used 8.9 vCPU-minutes."]}}